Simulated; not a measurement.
{"formula": "C14H10N6S4Zn", "space_group": "P2_12_12", "property": "point defect", "of": {"defect": "C vacancy", "site": ["C", "4c", 0.1022, 0.2967, 0.1247]}, "method": {"name": "HSE06 supercell at one k-point, with the atoms held where r²SCAN+rVV10 left them after a search in PBEsol, and corrected for its size", "program": "VASP 6.6.1, with our DFT code for the band gap and the permittivities, and pydefect 0.10.1 for the correction"}, "caution": "Some of these results are doubtful; see the notes after them.", "structure": {"cell": {"a": 12.85, "b": 12.652, "c": 5.391}, "sites": [["Zn", "2a", 0, 0, 0.1842], ["C", "4c", 0.0343, 0.3807, 0.132], ["C", "4c", 0.0365, 0.4551, 0.9413], ["C", "4c", 0.0817, 0.8233, 0.8363], ["C", "4c", 0.1022, 0.2967, 0.1247], ["C", "4c", 0.109, 0.4448, 0.7505], ["C", "4c", 0.17, 0.0547, 0.5684], ["C", "4c", 0.1766, 0.3604, 0.7536], ["N", "4c", 0.047, 0.8834, 0.9802], ["N", "4c", 0.1107, 0.0511, 0.4029], ["N", "4c", 0.1705, 0.2893, 0.9375], ["H", "4c", 0.0225, 0.6151, 0.2801], ["H", "4c", 0.1033, 0.2334, 0.2596], ["H", "4c", 0.1153, 0.5029, 0.6039], ["H", "4c", 0.217, 0.2228, 0.9279], ["H", "4c", 0.2362, 0.3465, 0.6144], ["S", "4c", 0.1294, 0.7381, 0.6433], ["S", "4c", 0.2468, 0.5581, 0.206]], "relaxed_in": "r²SCAN+rVV10", "starting_structure": "a measured one from the Crystallography Open Database"}, "values": {"stable_charges": null, "transition_levels": null}, "ground_state": {"method": "r²SCAN+rVV10", "program": "our DFT code", "energy_above_hull_meV_per_atom": 227, "magnetic_order": "none"}, "notes_on_the_results": {"notes": ["Charges from +2 to −2 were calculated, in a supercell of 140 atoms whose images lie 10.8 Å apart. There, at one mean-value k-point, away from Γ, VASP relaxed 15 defect structures with PBEsol, and then, with r²SCAN+rVV10, the best at each charge that the defect held. A relaxation stops, often at its first step in the second functional, once it is predicted to gain under 4 meV more in the first or 8 meV in the second, and that gain is counted. One that runs out of steps may have up to 50 meV left. The size correction (after Kumagai and Oba) uses a static permittivity of 5.1 to 5.4 by axis. Of three sites it is on the one that is lowest at a charge of 0, by 0.74 and 1.83 eV in PBEsol. Its other charges were started only there, and on another site its levels may differ. Of the seven sites that C has, only three were calculated.", "VASP then ran HSE06 on four of the defect's structures and on the perfect cell, with the atoms held. Those are the states that were stable in r²SCAN or might become so, and the hybrid hasn't tested any other charge. The valence-band top is the perfect cell's highest level, moved by r²SCAN's step from its k-point to the true top, and the gap of 2.6 eV is HSE06's by our DFT code.", "Its levels in HSE06 aren't settled, since not every run finished soundly.", "Counting from the valence-band top, the study from r²SCAN+rVV10's energies, in the same gap, has (+1/0) at 0.48 eV.", "These further numbers aren't settled. By HSE06's own states, at +1, 0 and −1, (+1/0) lies 0.36 eV above the valence-band top, and (0/−1) lies 0.22 eV below the conduction-band bottom.", "The remaining notes are on the crystal's structure and ground state.", "In our tests on crystals of molecules, so narrow a gap in r²SCAN+rVV10 was typically 25 to 40% narrower than HSE06's, which may itself be too narrow."], "on_the_method": {"known_error": "This sort of defect wasn't checked systematically, but donors' levels deeper than 0.1 eV were 0.3 eV from measured ones on average, and anion vacancies' 0.5 eV."}}, "run_times": {"this_property": ["Our DFT code, r²SCAN single point, 2 runs (70 atoms): 8 s (12 k-points) and 15 s (40 k-points) on 16 vCPUs (AMD EPYC).", "Our DFT code, r²SCAN single point with band energies, 3 runs (70 atoms): from 13 s (12 k-points, bands at 17 k-points) to 38 s (12 k-points, bands at 52 k-points) on 16 vCPUs (AMD EPYC), summing to 68 s.", "Our DFT code, HSE06 single point with band energies (70 atoms, 8 k-points, bands at 1 k-point): 3.1 min on 32 vCPUs (Intel Xeon).", "Our DFT code, r²SCAN DFPT Γ-point phonons, permittivity and Born charges with their ground state (70 atoms, 24 k-points, further k-points of its own for the field's response): 5.0 min on 16 vCPUs (AMD EPYC).", "pydefect, finite-size charge corrections, 17 runs: 2 to 4 s each on 4 vCPUs, summing to 43 s.", "Its runs, timed or not, include those on the perfect crystal, and the semilocal search for the defect's structures."]}}